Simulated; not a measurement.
{"material": "amorphous Ta₄₇Ti₂₁W₁₆Zr₁₆ oxide", "family": "optical oxide films and glasses", "design": {"base": "Ta", "second": "Zr", "second_percent": 16, "third": "W", "third_percent": 16, "fourth": "Ti", "fourth_percent": 21}, "nominal_atomic_percent": {"O": 70.54, "Ta": 13.84, "Ti": 6.19, "W": 4.71, "Zr": 4.71}, "method": "One cell of this glass, which learned potentials quenched from the melt and DFT then relaxed. One cell's values scatter about the glass's. Springs kept the hot anions from pairing. So fast a quench leaves more disorder than a real glass has, and the composition may really crystallise or unmix. VASP then calculated the cells in r²SCAN+rVV10 at one k-point, without spin. A cell counts as relaxed if no force is over 0.15 eV/Å. A learned potential proposes how the ions follow a strain or a field, and directions in which it slides are pinned. That can leave one cell's modulus a fifth too high. The moduli are Voigt's averages, an upper bound. Neighbours are counted within 1.32 times the cation's usual distance to its three nearest anions, and their means are over the cations. The mean bond length averages each kind of bond's median. The formation energy is from the elements' crystals and molecules, whose runs had their own cutoff and k-meshes, with no correction. The electrons' responses are plain r²SCAN's. The spectrum is of independent electrons on a finer mesh, with the empty bands raised by HSE06's shift. Tauc's line is fitted where α is 30,000 to 200,000 per cm, and no gap is given where it ends well below the cells' lowest transitions. The index is at 633 nm, from ε∞ in a finite field, with that spectrum's dispersion.", "check_against_measurements": {"summary": "Against measurements on dense films and bulk glasses of oxides and oxynitrides, this method's mean error, and its root-mean-square error in a change, were: density 1% low and 5% (45 cases); Young's modulus 18% low and 21% (29 cases); index 1% high and 3% (34 cases); dielectric constant κ 3% low and 37% (76 cases); Tauc gap 13% low and 23% (31 cases, and 1 with no value). Over amorphous materials of all sorts, they were 1% high and 2% for 50 bond lengths, and 1% high and 13% for 53 coordination numbers. No formation energy or thermal conductivity was compared.", "properties": {"density": {"bar": "met", "least_change_taken_as_resolved": "12%"}, "Young's modulus": {"bar": "missed, with an error in a change of 21% (23% among films), against a bar of 11% and 64% for predicting no change", "least_change_taken_as_resolved": "26%"}, "refractive index": {"bar": "missed, with an error in a change of 4.1% among films, against a bar of 3.5% and 19% for predicting no change", "least_change_taken_as_resolved": "7%"}, "dielectric constant κ": {"bar": "missed, with an error in a change of 37% (45% among films), against a bar of 15% and 90% for predicting no change", "least_change_taken_as_resolved": "57%"}, "Tauc gap": {"bar": "missed, with an error in a change of 23%, against a bar of 9% and 39% for predicting no change", "least_change_taken_as_resolved": "26%"}, "mean bond length": {"bar": "missed, with an error in a change of 2.7% among films, against a bar of 2% and 22% for predicting no change", "least_change_taken_as_resolved": "4%"}, "mean coordination number": {"bar": "missed, with an error in a change of 13% (15% among films), against a bar of 10% and 69% for predicting no change", "least_change_taken_as_resolved": "17%"}}}, "atoms_in_the_cell": {"O": 70, "Ta": 14, "Ti": 6, "W": 5, "Zr": 4}, "density_g_per_cm3": 6.261, "youngs_modulus_gpa": 83.875, "mean_coordination": 5.586, "mean_bond_length_angstrom": 1.953, "formation_energy_ev_per_atom": -2.975, "static_dielectric_constant": 17.283, "refractive_index": 2.118, "tauc_gap_ev": 4.262, "bulk_modulus_gpa": 66.375, "shear_modulus_gpa": 32.525, "electronic_dielectric_constant": 4.278, "hse06_gap_between_levels_at_gamma_ev": 4.264, "failures": [], "structure_from_the_learned_potential": {"cubic_cell_side_angstrom": 11.239, "positions_angstrom": {"O": [[2.678, 8.121, 4.481], [1.412, 8.254, 8.301], [2.773, 10.511, 1.359], [6.529, 5.455, 8.154], [9.963, 4.83, 9.513], [9.439, 6.867, 1.44], [9.461, 4.244, 4.036], [2.518, 2.686, 1.029], [5.849, 9.716, 9.283], [5.165, 1.081, 5.225], [3.314, 9.462, 6.611], [8.887, 8.785, 5.773], [10.085, 7.403, 8.124], [0.952, 0.907, 10.536], [3.575, 10.527, 9.995], [7.282, 5.443, 3.62], [11.151, 6.751, 10.483], [1.013, 3.091, 3.21], [7.848, 10.782, 7.24], [2.395, 6.12, 10.211], [5.99, 2.792, 1.124], [9.15, 1.542, 10.41], [11.0, 2.113, 8.226], [6.138, 9.901, 5.678], [9.522, 8.717, 10.659], [9.592, 10.518, 1.161], [1.783, 11.109, 3.621], [2.749, 8.007, 1.494], [4.254, 4.528, 8.07], [7.13, 8.676, 0.703], [5.969, 7.901, 3.52], [0.416, 8.875, 3.077], [10.218, 7.011, 4.45], [0.555, 5.645, 2.645], [0.535, 4.823, 5.496], [0.779, 4.854, 7.917], [4.115, 1.671, 9.918], [0.117, 4.418, 0.359], [4.573, 6.333, 4.805], [5.745, 7.639, 6.667], [9.391, 4.196, 7.017], [10.502, 10.927, 4.449], [6.573, 0.732, 10.563], [8.079, 6.137, 6.271], [6.805, 3.325, 9.88], [5.32, 6.406, 1.542], [2.871, 5.144, 1.615], [7.849, 0.365, 4.309], [1.827, 3.442, 9.79], [10.528, 1.413, 2.694], [5.664, 0.808, 7.823], [4.38, 4.34, 11.102], [4.292, 8.2, 10.873], [3.115, 6.69, 6.782], [10.987, 2.212, 5.616], [8.067, 6.319, 10.354], [1.205, 9.127, 10.687], [7.587, 2.398, 6.101], [4.048, 10.109, 3.76], [8.014, 1.275, 1.744], [5.853, 4.434, 5.757], [4.129, 1.725, 2.657], [4.853, 4.36, 3.063], [2.362, 1.746, 5.034], [8.937, 9.284, 3.138], [8.59, 3.968, 0.714], [7.608, 7.993, 8.479], [0.532, 8.696, 5.816], [5.313, 6.267, 10.135], [10.626, 10.349, 8.876]], "Ta": [[9.482, 5.495, 0.078], [5.062, 5.719, 6.803], [9.138, 0.169, 2.823], [7.607, 2.363, 0.21], [6.924, 0.695, 5.901], [10.631, 0.872, 9.522], [10.909, 8.422, 9.423], [3.791, 6.234, 0.262], [3.689, 0.77, 4.13], [7.42, 8.983, 6.825], [8.899, 8.724, 1.248], [2.205, 9.222, 3.001], [0.579, 1.417, 4.162], [0.828, 5.086, 9.734]], "Ti": [[4.383, 3.331, 1.656], [2.443, 2.023, 10.597], [11.03, 3.541, 6.934], [1.34, 4.117, 1.759], [5.462, 4.457, 9.474], [10.342, 9.069, 4.583]], "W": [[10.823, 5.407, 4.125], [5.305, 0.241, 9.433], [5.672, 6.058, 3.307], [2.863, 9.388, 11.221], [2.1, 8.191, 6.643]], "Zr": [[6.459, 7.947, 10.18], [8.624, 5.961, 8.197], [7.876, 4.358, 5.455], [4.759, 8.533, 4.989]]}}, "structure_relaxed_by_dft": {"cubic_cell_side_angstrom": 11.148, "positions_angstrom": {"O": [[2.585, 8.117, 4.517], [1.388, 8.333, 8.284], [2.741, 10.417, 1.295], [6.457, 5.371, 7.966], [9.913, 4.804, 9.436], [9.356, 6.803, 1.492], [9.51, 4.282, 3.991], [2.394, 2.603, 1.209], [5.86, 9.626, 9.172], [5.084, 1.071, 5.108], [3.33, 9.515, 6.584], [8.825, 8.759, 5.756], [10.058, 7.296, 8.051], [0.863, 0.846, 10.556], [3.503, 10.315, 9.805], [7.234, 5.03, 3.389], [11.036, 6.719, 10.472], [0.736, 3.34, 3.275], [7.755, 10.754, 7.213], [2.386, 6.145, 10.149], [6.011, 3.016, 1.155], [9.016, 1.524, 10.297], [10.98, 2.098, 8.18], [6.09, 9.831, 5.592], [9.29, 8.616, 10.548], [9.539, 10.425, 1.139], [1.823, 10.986, 3.62], [2.695, 7.903, 1.482], [4.193, 4.436, 7.885], [7.01, 8.577, 0.795], [6.095, 7.532, 3.686], [0.349, 8.817, 3.006], [10.314, 6.976, 4.497], [0.721, 5.8, 2.611], [0.714, 4.81, 5.508], [0.87, 4.798, 7.893], [3.971, 1.552, 9.981], [0.081, 4.417, 0.405], [4.278, 6.287, 4.772], [5.664, 7.591, 6.622], [9.396, 4.143, 6.947], [10.456, 10.907, 4.376], [6.416, 0.721, 10.573], [8.116, 6.104, 6.151], [6.735, 3.24, 9.738], [5.224, 6.147, 1.686], [2.913, 5.028, 1.578], [7.834, 0.459, 4.323], [1.782, 3.41, 9.854], [10.525, 1.418, 2.547], [5.542, 0.85, 7.791], [4.298, 4.24, 10.909], [4.336, 8.102, 10.863], [3.077, 6.756, 6.851], [11.021, 2.17, 5.581], [7.959, 6.217, 10.261], [1.111, 9.044, 10.664], [7.397, 2.481, 6.103], [4.084, 9.937, 3.585], [7.907, 1.259, 1.748], [5.863, 4.703, 5.414], [4.328, 1.495, 2.33], [4.591, 4.108, 3.204], [2.451, 1.946, 4.541], [8.811, 9.27, 3.152], [8.564, 3.897, 0.707], [7.571, 7.882, 8.384], [0.517, 8.849, 5.819], [5.328, 6.168, 10.035], [10.46, 10.251, 8.791]], "Ta": [[9.397, 5.46, 0.1], [4.911, 5.748, 6.689], [9.092, 0.193, 2.786], [7.51, 2.355, 0.215], [6.828, 0.74, 5.869], [10.508, 0.856, 9.45], [10.769, 8.368, 9.379], [3.84, 6.131, 0.258], [3.738, 0.731, 3.865], [7.344, 8.948, 6.797], [8.796, 8.638, 1.287], [2.147, 9.112, 2.959], [0.601, 1.444, 4.051], [0.838, 5.078, 9.703]], "Ti": [[4.31, 3.291, 1.628], [2.327, 1.96, 10.667], [11.044, 3.52, 6.896], [1.294, 4.165, 1.782], [5.416, 4.374, 9.302], [10.263, 9.014, 4.577]], "W": [[10.935, 5.367, 4.103], [5.203, 0.203, 9.383], [5.594, 5.716, 3.454], [2.816, 9.242, 11.109], [2.089, 8.275, 6.628]], "Zr": [[6.461, 7.87, 10.128], [8.567, 5.885, 8.093], [7.909, 4.336, 5.329], [4.749, 8.434, 4.86]]}}, "run_times": ["melt and quench on the learned potential PET-MAD-S 1.6 (with VASP's single points, to correct its pressure), 6 runs (99 to 102 atoms): 11,338 to 16,086 s each on 4 vCPUs (AMD EPYC).", "r²SCAN+rVV10 relaxation in VASP, 6 runs (99 to 102 atoms): 1,012 to 3,284 s each on 16 vCPUs (AMD EPYC, Intel Xeon).", "r²SCAN response to a field in VASP, 4 runs (99 to 102 atoms): 1,639 to 3,235 s each on 16 vCPUs (AMD EPYC, Intel Xeon).", "r²SCAN+rVV10 force constants in VASP, 4 runs (99 to 102 atoms): 708 to 1,218 s each on 16 vCPUs (AMD EPYC, Intel Xeon).", "r²SCAN+rVV10 elastic constants in VASP, 5 runs (99 to 102 atoms): 984 to 1,496 s each on 16 vCPUs (AMD EPYC, Intel Xeon).", "HSE06 levels in VASP, 4 runs (99 to 102 atoms): 236 to 383 s each on 16 vCPUs (AMD EPYC, Intel Xeon).", "r²SCAN optical spectrum in VASP, 4 runs (99 to 102 atoms): 712 to 1,034 s each on 16 vCPUs (AMD EPYC, Intel Xeon).", "r²SCAN response to a field in VASP (again, by damped steps, as the Born charges had missed their sum rule), 2 runs (99 to 102 atoms): 3,385 to 6,662 s each on 16 vCPUs (AMD EPYC).", "r²SCAN+rVV10 elastic constants in VASP, with no result: 1,484 s on 16 vCPUs (AMD EPYC)."]}